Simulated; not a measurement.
{"formula": "Ca2MgIr3", "space_group": "P6_3/mmc", "property": "magnetic moments under pressure", "method": {"name": "r²SCAN, from cells of slightly less and more volume with the shape and atoms relaxed, at 0 K", "program": "dft", "known_error": "In our tests of r²SCAN on three strongly magnetic metals, the net moment's fall with pressure was within 12% of the measured one in two of them, but three times too small in YFe₂, and in 29 crystals whose d ln m/d ln V was 1 or more, another meta-GGA found no magnetic order in half, and typically differed by a factor of two in the rest."}, "notes": ["The values leave out spin–orbit coupling."], "caution": "Some of these results are doubtful; see the notes after them.", "structure": {"cell": {"a": 5.468, "c": 8.57}, "sites": [["Ca", "4f", "1/3", "2/3", 0.0717], ["Mg", "2a", 0, 0, 0], ["Ir", "6h", 0.8277, 0.6554, 0.25]], "relaxed_in": "r²SCAN", "starting_structure": "a calculated one from the Open Quantum Materials Database"}, "values": {"log_moment_slope_with_log_volume": 6.22, "hydrostatic_bulk_modulus_GPa": 123}, "ground_state": {"method": "r²SCAN", "program": "dft", "energy_above_hull_meV_per_atom": 29, "magnetic_order": "ferromagnetic", "kind_of_order_is_decided_in_this_method": false}, "notes_on_the_results": {"notes": ["With 2% less and more volume (steps of 0.02 in ln V), and the shape and atoms relaxed, in the same magnetic order, the pressure changes by +2.57 and −2.35 GPa, which is a bulk modulus of 123 GPa. Each 1% of volume changes a by 0.25% and c by 0.49%.", "The integral of the spin density's size, which is 0.10 μB per atom, changes by −12.27% when squeezed and by +12.62% when stretched, so d ln m/d ln V is 6.22. The net moment changes by −0.059 and +0.060 μB per formula unit.", "Its elastic constants didn't settle whether the structure is mechanically stable, and these results are for it with its symmetry kept.", "The remaining notes are on the crystal's structure and ground state.", "The magnetic order is undecided, since the lowest states are too close to rank with confidence. DFT often gives a metal weak moments that the real one lacks, so this one's may not be real.", "The moments vanish in a run with spin–orbit coupling, so the magnetic order that is given may exist only without it."]}, "run_times": {"this_property": ["r²SCAN relaxation in a fixed cell, 7 runs (12 atoms, 486 k-points, spin-polarised): from 16 s to 52 s (both of those: 3 steps) on 16 vCPUs, summing to 3.5 min."]}}